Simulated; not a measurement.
{"series": "Responses to fields and strains: HfO2 with 4 X on cation sites and 2 anion vacancies, in a cell of 32 formula units, with the dopants filling adjacent cation planes in turn, normal to the polar phase's a axis, stress-free", "what_changes": "the element X", "about": "These values are gathered from the members' own records, and the series may have further members that aren't given here. A pair of members is compared in the methods that have both. The methods disagree on it if two put it in opposite orders, each by more than any stated margin, and it's otherwise too close to tell if one is within that margin. Signs are counted likewise. A percentage is null where the mean size is within the margin. Agreement between methods doesn't show that they're right.", "quantities": [{"quantity": "the polar phase's mean static permittivity", "methods_and_checks": ["DFT, for one domain at 0 K, from structures that the learned potential PET-MAD proposed. Each functional has its own relaxations. Against measurements, the static permittivity of stress-free cells in r²SCAN+rVV10 had errors of −31 to +145% (8 values) in HfO2 and its alloys and −11 to +27% (6 values) in ZrO2 and its alloys."], "members": [{"member": "Al", "note": "In r²SCAN and HSE06 the polar cell lies 26 to 29% of the way from the pure phase to the tetragonal phase, so its piezoelectric constants can be far from an undistorted one's.", "r²SCAN+rVV10": 22.9, "r²SCAN": 23.5, "PBEsol": 24.7, "LDA": 25.6, "HSE06": 24.0}, {"member": "Y", "r²SCAN+rVV10": 22.3, "r²SCAN": 22.8, "PBEsol": 23.5, "LDA": 22.7, "HSE06": 22.1}, {"member": "La", "r²SCAN+rVV10": 23.5, "r²SCAN": 24.1, "PBEsol": 25.0, "LDA": 24.4, "HSE06": 23.4}], "agreement": {"margin": 0.2, "all methods": {"on_each_member's_sign": {"agree": 3, "disagree": 0}, "on_each_pair's_order": {"agree": 2, "disagree": 1}}, "r²SCAN against r²SCAN+rVV10": {"on_each_member's_sign": {"agree": 3, "disagree": 0}, "on_each_pair's_order": {"agree": 3, "disagree": 0}, "mean_difference": 0.567, "mean_absolute_difference_as_percent_of_the_mean_size": 2.5, "mean_absolute_difference_in_changes_between_members_as_percent_of_their_mean_size": 8.3}, "PBEsol against r²SCAN+rVV10": {"on_each_member's_sign": {"agree": 3, "disagree": 0}, "on_each_pair's_order": {"agree": 3, "disagree": 0}, "mean_difference": 1.5, "mean_absolute_difference_as_percent_of_the_mean_size": 6.6, "mean_absolute_difference_in_changes_between_members_as_percent_of_their_mean_size": 50.0}, "LDA against r²SCAN+rVV10": {"on_each_member's_sign": {"agree": 3, "disagree": 0}, "on_each_pair's_order": {"agree": 2, "disagree": 1}, "mean_difference": 1.33, "mean_absolute_difference_as_percent_of_the_mean_size": 5.8, "mean_absolute_difference_in_changes_between_members_as_percent_of_their_mean_size": 191.7}, "HSE06 against r²SCAN+rVV10": {"on_each_member's_sign": {"agree": 3, "disagree": 0}, "on_each_pair's_order": {"agree": 2, "disagree": 1}, "mean_difference": 0.267, "mean_absolute_difference_as_percent_of_the_mean_size": 2.0, "mean_absolute_difference_in_changes_between_members_as_percent_of_their_mean_size": 108.3}}}, {"quantity": "the polar phase's e33, in C/m²", "methods_and_checks": ["DFT, for one domain at 0 K, from structures that the learned potential PET-MAD proposed. Each functional has its own relaxations. Signs are for an axis along the polarisation, as counted from the fluorite structure. This quantity wasn't checked against measurements in HfO2 or ZrO2."], "members": [{"member": "Al", "note": "In r²SCAN and HSE06 the polar cell lies 26 to 29% of the way from the pure phase to the tetragonal phase, so its piezoelectric constants can be far from an undistorted one's.", "r²SCAN": -2.03, "PBEsol": -2.14, "LDA": -3.04, "HSE06": -2.74}, {"member": "Y", "r²SCAN": -1.01, "PBEsol": -1.08, "LDA": -1.22, "HSE06": -0.9}, {"member": "La", "r²SCAN": -0.67, "PBEsol": -0.65, "LDA": -0.55, "HSE06": -0.68}]}, {"quantity": "the polar phase's d33 with its plane clamped, in pm/V", "methods_and_checks": ["DFT, for one domain at 0 K, from structures that the learned potential PET-MAD proposed. Each functional has its own relaxations. Signs are for an axis along the polarisation, as counted from the fluorite structure. This quantity wasn't checked against measurements in HfO2 or ZrO2."], "members": [{"member": "Al", "note": "In r²SCAN and HSE06 the polar cell lies 26 to 29% of the way from the pure phase to the tetragonal phase, so its piezoelectric constants can be far from an undistorted one's. The polar phase's softest strain has a modulus of 48 GPa in r²SCAN+rVV10, 38 GPa in r²SCAN, 42 GPa in PBEsol, 36 GPa in LDA and 18 GPa in HSE06, so the constants d that involve it are uncertain.", "r²SCAN": -5.75, "PBEsol": -6.68, "LDA": -11.89, "HSE06": -9.2}, {"member": "Y", "r²SCAN": -2.55, "PBEsol": -2.85, "LDA": -3.07, "HSE06": -2.21}, {"member": "La", "r²SCAN": -1.7, "PBEsol": -1.7, "LDA": -1.24, "HSE06": -1.72}]}, {"quantity": "the tetragonal phase's mean static permittivity", "methods_and_checks": ["DFT, for one domain at 0 K, from structures that the learned potential PET-MAD proposed. Each functional has its own relaxations. Against measurements, the static permittivity of stress-free cells in r²SCAN+rVV10 had errors of −31 to +145% (8 values) in HfO2 and its alloys and −11 to +27% (6 values) in ZrO2 and its alloys."], "members": [{"member": "Al", "note": "In every method the tetragonal cell has distorted with the cell's own period, and only 48 to 57% of the Hf and Zr that could have eight bonds keep them. That can halve its permittivity. In r²SCAN+rVV10 the tetragonal cell would deform if it were wholly free, so its permittivity is only that of a held cell. The other methods weren't tested for that.", "PBEsol": 30.7, "LDA": 31.6, "HSE06": 26.3}, {"member": "Y", "note": "In every method the tetragonal cell has distorted with the cell's own period, and only 38 to 52% of the Hf and Zr that could have eight bonds keep them. That can halve its permittivity.", "r²SCAN+rVV10": 30.2, "r²SCAN": 29.9, "PBEsol": 30.6, "LDA": 38.7, "HSE06": 28.2}, {"member": "La", "note": "In every method the tetragonal cell has distorted with the cell's own period, and only 29 to 43% of the Hf and Zr that could have eight bonds keep them. That can halve its permittivity. The tetragonal phase's ions don't respond linearly to fields of ±1 MV/cm in r²SCAN+rVV10, so its linear values may hold only for much smaller ones.", "r²SCAN+rVV10": 35.9, "PBEsol": 32.1, "LDA": 27.6, "HSE06": 29.0}]}, {"quantity": "the monoclinic phase's mean static permittivity", "methods_and_checks": ["DFT, for one domain at 0 K, from structures that the learned potential PET-MAD proposed. Each functional has its own relaxations. Against measurements, the static permittivity of stress-free cells in r²SCAN+rVV10 had errors of −31 to +145% (8 values) in HfO2 and its alloys and −11 to +27% (6 values) in ZrO2 and its alloys."], "members": [{"member": "Al", "r²SCAN+rVV10": 17.1, "r²SCAN": 17.2, "PBEsol": 17.9, "LDA": 17.2, "HSE06": 17.3}, {"member": "Y", "r²SCAN+rVV10": 16.8, "r²SCAN": 17.2, "PBEsol": 17.7, "LDA": 16.9, "HSE06": 16.6}, {"member": "La", "r²SCAN+rVV10": 19.3, "r²SCAN": 19.6, "PBEsol": 20.6, "LDA": 19.0, "HSE06": 19.0}], "agreement": {"margin": 0.2, "all methods": {"on_each_member's_sign": {"agree": 3, "disagree": 0}, "on_each_pair's_order": {"agree": 2, "disagree": 0, "too_close_to_tell": 1}}, "r²SCAN against r²SCAN+rVV10": {"on_each_member's_sign": {"agree": 3, "disagree": 0}, "on_each_pair's_order": {"agree": 2, "disagree": 0, "too_close_to_tell": 1}, "mean_difference": 0.267, "mean_absolute_difference_as_percent_of_the_mean_size": 1.5, "mean_absolute_difference_in_changes_between_members_as_percent_of_their_mean_size": 12.0}, "PBEsol against r²SCAN+rVV10": {"on_each_member's_sign": {"agree": 3, "disagree": 0}, "on_each_pair's_order": {"agree": 2, "disagree": 0, "too_close_to_tell": 1}, "mean_difference": 1.0, "mean_absolute_difference_as_percent_of_the_mean_size": 5.6, "mean_absolute_difference_in_changes_between_members_as_percent_of_their_mean_size": 20.0}, "LDA against r²SCAN+rVV10": {"on_each_member's_sign": {"agree": 3, "disagree": 0}, "on_each_pair's_order": {"agree": 3, "disagree": 0}, "mean_difference": -0.0333, "mean_absolute_difference_as_percent_of_the_mean_size": 0.9, "mean_absolute_difference_in_changes_between_members_as_percent_of_their_mean_size": 16.0}, "HSE06 against r²SCAN+rVV10": {"on_each_member's_sign": {"agree": 3, "disagree": 0}, "on_each_pair's_order": {"agree": 3, "disagree": 0}, "mean_difference": -0.1, "mean_absolute_difference_as_percent_of_the_mean_size": 1.3, "mean_absolute_difference_in_changes_between_members_as_percent_of_their_mean_size": 20.0}}}]}